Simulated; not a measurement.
{"compound": "Rh(cod)(C5H5)", "formula": "C13H17Rh", "g_per_mol": 276.2, "ligands_with_charges_guessed_from_their_bond_lengths": {"cod": "C1CC=CCCC=C1, bound by 4 C in the start", "C5H5": "c1cc[cH-]c1, bound by 5 C in the start"}, "crystal": "This packing is hypothetical. The start is the measured structure of Co(cod)(C5H5) (at 150 K, Hamilton et al., 2016, doi:10.1021/acs.inorgchem.6b01146; COD 4348386), with its Co replaced by Rh. A real crystal of the compound, if there is one, may pack or join in another way, which would probably make it less volatile. As it's used here, it's in P2_1/c and is made of molecules, with 4 C13H17Rh in a primitive cell.", "method": "Plane-wave PAW DFT in VASP 6.6.1, at 520 eV, without spin–orbit coupling. rev-vdW-DF2 relaxed the crystal, with its cell and in its starting symmetry unless a mode at Γ proved clearly unstable, and the free molecule. r²SCAN-D4, r²SCAN+rVV10 and, in all but the dearest crystals, PBE0-D4 are single points on those structures. The compound is taken to stay this crystal and to evaporate whole: melting, other crystal forms, the loss of a ligand and decomposition weren't calculated, so a value doesn't show that it can be sublimed. Each molecule is in a cube that keeps it over 9 Å from its images, with a dipole correction. The crystal's k-mesh is 2×2×2 for its energies, in a primitive cell of 7.6×11.1×12.7 Å, and repeats over at least 10.5 Å for its relaxation. PBE0's exact exchange is cut off at 7 Å in both phases. No larger or smaller molecule was tried in the vapour. Every method shares rev-vdW-DF2's harmonic vibrations. The crystal has no thermal expansion or disorder, which overstates the entropy of sublimation and the pressure. The gas is ideal, with one conformer and any mirror image. Above its melting point the real pressure is the liquid's, which is lower. The vibrations come from finite differences, of 0.007 Å in the gas and 0.015 Å in the crystal, in a cell of 248 atoms at one k-point, with Phonopy and no dipole–dipole correction. Imaginary modes count as real, and none as under 8 cm⁻¹. By our own approximation, each group that can turn has a weak further spring, so that its entropy tends to a free rotor's and doesn't grow without limit.", "known_errors": ["In a check against measurements, rev-vdW-DF2 met our marks for enthalpies and temperatures, but missed our mark for changes between like compounds. They're mostly halides, carbonyls, cyclopentadienyls and β-diketonates, with no amide or alkoxide. Some vibrations, single points and gases' shapes were redone after its first scores.", "On 69 measured crystals the enthalpy's mean error was 13% in rev-vdW-DF2, 13% in r²SCAN-D4, 19% in r²SCAN+rVV10 and 11% in PBE0-D4, with biases of +8%, +3%, +17% and +3%. Part of that is the measurements', as two of one compound differ by 13% on average, in the 39 that have several. In rev-vdW-DF2 the change between 92 like pairs was off by 14 kJ/mol (81% of its mean size), with the right sign in 40 of the 53 changes of 10 kJ/mol or more.", "On 29, the kelvins at which a measured pressure is reached were off by 8%, 12%, 8% and 12%, in that order of methods, and the pressures by a mean 1.0, 1.6, 1.0 and 1.7 powers of ten. For the 16 metal-organics, hypothetical packings included, log10 of the calculated pressure over the measured one averaged +1.2, +1.9, +0.1 and +2.4, and 9 M(acac)3's entropies of sublimation were 12 to 20% too high, which r²SCAN+rVV10's high enthalpies offset.", "Hypothetical packings were off by 24% in 25 enthalpies and 15% in 6 temperatures, in rev-vdW-DF2. The worst temperature, ZrBr4's, was off by -44%.", "A second DFT program, our DFT code, repeated 44 early crystals' static energies on the same structures. It differed by a mean 1.5% in r²SCAN+rVV10, but was always lower in rev-vdW-DF2: by 4 to 7% for compounds with carbon, and by up to 18% for halides.", "In small crystals, 680 eV (six tested) or finer grids (five) moved the static energies by 0.6% at most. Another 3 Å on the least vacuum and the mesh's least repeat (eleven) moved them by up to 0.3%, or 2% in SbI3. A larger cell for the vibrations moved six crystals' entropies by up to 1.6%, and their lowest optical modes by up to 7%, but in 39 whose first cell had forces of over 0.04 eV/Å it moved the entropy by up to 6%, and in 17 of those a low mode by 10 to 58%. ", "For a random 30 early molecules of over 35 atoms, a longer search of the gas's shapes, from another seed, gained at most 0.6 kJ/mol (0.3% of the static energy). "], "spin": {"net_unpaired_electrons": "0", "about": "No other spin of the crystal's own molecule was calculated."}, "sublimation": [{"change": "Rh(cod)(C5H5), crystal → Rh(cod)(C5H5), gas", "static_energy_kJ_per_mol": {"rev-vdW-DF2": 103.5, "r²SCAN-D4": 96.7, "r²SCAN+rVV10": 109.2, "PBE0-D4": 94.5, "range": "14.7 kJ/mol, 15% of their mean size"}, "enthalpy_at_298_K_kJ_per_mol": {"rev-vdW-DF2": 97.9, "r²SCAN-D4": 91.2, "r²SCAN+rVV10": 103.7, "PBE0-D4": 89.0, "range": "14.7 kJ/mol, 15% of their mean size"}, "entropy_at_298_K_and_1_bar_J_per_mol_K": 208, "zero_point_change_kJ_per_mol": -2.6}], "vapour_pressure_over_the_crystal": {"°C": [25, 50, 100, 150], "log10_Pa": {"r²SCAN-D4": [1.1, 3.1, 4.6], "r²SCAN+rVV10": [-2.3, -0.9, 3.0], "PBE0-D4": [0.3, 1.5, 3.4, 4.8]}, "K_at_which_it_is_133_Pa_(1_Torr)": {"rev-vdW-DF2": 372, "r²SCAN-D4": 346, "r²SCAN+rVV10": 395, "PBE0-D4": 338, "range": "57 K, 16% of their mean size"}}, "parts_of_the_first_static_energy_kJ_per_mol": {"parting_the_rigid_molecules_in_rev-vdW-DF2": 104.6, "their_relaxing_in_the_gas_in_rev-vdW-DF2": -1.1, "the_D4_term_of_r²SCAN-D4": 63.2, "the_D4_term_of_PBE0-D4": 103.5}, "in_rev-vdW-DF2": {"mean_bonds_Å": {"relaxed_crystal": {"Rh–C": 2.196}, "gas": {"Rh–C": 2.199}}, "crystal": {"density_g_per_cm3": 1.766, "short_contacts_between_molecules_Å": {"C···H": 2.58, "H···H": 2.16, "C···C": 3.52, "Rh···C": 4.13}, "lowest_optical_modes_at_Γ_cm-1": "39 40 41 45 49 51 52 54 55 57 62 63", "space_group": "P2_1/c", "hall_symbol": "-P 2ybc", "cell_Å_and_degrees": [12.686, 7.58, 11.053, 90.0, 102.215, 90.0], "fractional_sites": "Rh 0.2124 0.8220 0.7045; C 0.3592 0.0230 0.5607; C 0.4380 0.9209 0.8388; C 0.2644 0.1483 0.5661; C 0.3761 0.0955 0.8376; C 0.3431 0.8404 0.6125; C 0.3817 0.7946 0.7395; C 0.2035 0.0947 0.6647; C 0.2551 0.0681 0.7914; C 0.1712 0.5405 0.7377; C 0.1156 0.5844 0.6134; C 0.1297 0.6482 0.8227; C 0.0422 0.7227 0.6211; C 0.0538 0.7675 0.7502; H 0.4361 0.0794 0.6115; H 0.3681 0.0089 0.4639; H 0.5228 0.9445 0.8310; H 0.4429 0.8557 0.9291; H 0.2928 0.2870 0.5807; H 0.2070 0.1472 0.4759; H 0.3919 0.1518 0.9315; H 0.4058 0.1945 0.7794; H 0.3360 0.7323 0.5451; H 0.4025 0.6553 0.7592; H 0.1187 0.1367 0.6467; H 0.2055 0.0899 0.8602; H 0.2315 0.4368 0.7618; H 0.1288 0.5227 0.5288; H 0.1527 0.6446 0.9234; H 0.9889 0.7878 0.5438; H 0.0081 0.8691 0.7862"}, "gas": {"Rh(cod)(C5H5)": {"search": "The learned potential OrbMol-v2 relaxed 16 shaken starts, with any groups turned, and no other isomer tried. DFT relaxed the shape that it has in the crystal's start, and the potential's lowest. They ended within 0.3 kJ/mol. One ring was then turned halfway to its next atom and it was relaxed again, which gained under 0.3 kJ/mol, if anything.", "ligand_atoms_at_bonding_distance": "Rh has 9 C", "dipole_D": 0.08, "symmetry_within_0.3_Å": {"symmetry_number": 1, "is_chiral": true}, "lowest_modes_cm-1": "7 95 125 160 169 242 256 285 314 327 349 385", "structure_Å": "Rh 0.037 0.335 -0.022; C 1.283 -2.484 -0.013; C -1.572 -1.975 -1.151; C 1.178 -2.047 1.459; C -1.736 -2.162 0.367; C 0.947 -1.335 -0.960; C -0.361 -1.127 -1.493; C 0.159 -0.942 1.655; C -1.173 -0.972 1.139; C 0.223 2.298 1.028; C -0.939 2.412 0.183; C 1.379 2.140 0.200; C -0.516 2.254 -1.154; C 0.912 2.045 -1.147; H 0.617 -3.339 -0.217; H 2.304 -2.842 -0.221; H -1.530 -2.953 -1.674; H -2.461 -1.456 -1.545; H 0.955 -2.912 2.118; H 2.156 -1.657 1.786; H -2.804 -2.283 0.611; H -1.245 -3.089 0.704; H 1.785 -0.982 -1.572; H -0.417 -0.645 -2.478; H 0.320 -0.344 2.562; H -1.918 -0.376 1.679; H 0.224 2.389 2.113; H -1.961 2.565 0.522; H 2.411 2.083 0.534; H -1.153 2.262 -2.036; H 1.534 1.910 -2.030"}}}, "doubts": ["Some of these results are doubtful; see the notes after them."], "notes_on_the_results": {"doubts": ["Free Rh(cod)(C5H5) has 1 mode under 15 cm⁻¹ in size. Unless it's only a group's turning, such a mode swings too far in the harmonic model, and each may overstate the pressure two to four times."]}, "run_times": ["r²SCAN single point on a molecule, to choose its spin, in VASP (31 atoms): 80 s on 16 vCPUs (AMD EPYC).", "rev-vdW-DF2 relaxation of a crystal and its cell in VASP (124 atoms): 711 s on 16 vCPUs (AMD EPYC).", "rev-vdW-DF2 force constants of a crystal by finite differences in VASP, 6 runs (248 atoms): 2,234 to 2,532 s each on 32 vCPUs (AMD EPYC, Intel Xeon).", "phonons and free energies from the force constants, in Phonopy (124 atoms): 4 s on 4 vCPUs (AMD EPYC).", "single points on a crystal, up to r²SCAN+rVV10, in VASP (124 atoms): 562 s on 16 vCPUs (AMD EPYC).", "single points on a crystal, up to PBE0, in VASP (124 atoms): 5,075 s on 16 vCPUs (AMD EPYC).", "rev-vdW-DF2 single point on a molecule in its crystal's shape, in VASP (31 atoms): 97 s on 16 vCPUs (AMD EPYC).", "a search of a molecule's shapes, with the learned potential OrbMol-v2 (31 atoms): 61 s on 8 vCPUs (AMD EPYC).", "rev-vdW-DF2 relaxation of a molecule in VASP, 3 runs (31 atoms): 641 to 799 s each on 16 vCPUs (AMD EPYC).", "rev-vdW-DF2 force constants of a molecule by finite differences in VASP, 4 runs (31 atoms): 1,244 to 1,858 s each on 16 vCPUs (AMD EPYC).", "single points on a molecule, up to r²SCAN+rVV10, in VASP (31 atoms): 319 s on 16 vCPUs (AMD EPYC).", "single points on a molecule, up to PBE0, in VASP (31 atoms): 290 s on 16 vCPUs (AMD EPYC)."]}